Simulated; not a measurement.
{"formula": "ZrSnF6", "space_group": "P2/c", "property": "vacancy", "of": {"defect": "Sn vacancy", "charge": 0}, "method": {"name": "r²SCAN+rVV10 supercell, relaxed in a fixed cell", "program": "dft", "known_error": "In 25 pure metals the vacancy's energy was 0.3 eV from the measured one on average and up to 1.1 eV off, and five vacancies other than O's in compounds with a gap were 0.2 to 1.1 eV too low; no alloy or metallic compound was checked, and of magnetic compounds only two oxides, whose O vacancies were 0.3 and 0.9 eV too high."}, "notes": ["Only the neutral defect was calculated, though in a crystal with a gap a charged one may cost less.", "The values leave out spin–orbit coupling.", "The remaining notes are on the crystal's structure and ground state.", "The gap of a halide in r²SCAN+rVV10 is typically 25 to 35% too narrow, by our tests."], "caution": "The crystal's structure or ground state is in some doubt; see the notes after the results.", "structure": {"cell": {"a": 6.614, "b": 5.128, "c": 7.319, "beta": 120.01}, "sites": [["Zr", "2e", 0, 0.02, 0.25], ["Sn", "2f", 0.5, 0.5294, 0.25], ["F", "4g", 0.1074, 0.1955, 0.0262], ["F", "4g", 0.2351, 0.3075, 0.4157], ["F", "4g", 0.3083, 0.1689, 0.8099]], "relaxed_in": "r²SCAN+rVV10", "starting_structure": "a measured one from the Crystallography Open Database"}, "values": {"formation_energy_with_its_atom_put_in_its_element_eV": null, "element_as": null, "change_of_net_moment_muB": null}, "ground_state": {"method": "r²SCAN+rVV10", "program": "dft", "energy_above_hull_meV_per_atom": 0, "magnetic_order": "none"}, "notes_on_the_results": {"notes": ["Its energy isn't settled. Of the 55 atoms over 5.1 Å away, it moves 4 by more than the 0.5 Å that is allowed. The largest such move is F's 1.63 Å, so the supercell may be too small for it, or the crystal unstable. In a supercell of 96 atoms that repeats every 10.3 Å, the calculation gave 3.52 eV for the vacancy, against grey Sn (space group Fd-3m). A lone vacancy's energy in this crystal may be very different, so nothing here counts as a value. A learned potential (PET-OMat) gave DFT its first guess. Four further starting structures for DFT had a new bond between two of the vacancy's anions. One of those gave the lowest form, though those anions moved apart again.", "The remaining notes are on the crystal's structure and ground state.", "Only estimates put some other structures of this formula higher, so one may still be lower. They rest partly on a stored DFT result in the DFT code's r²SCAN, shifted by a fit to the scale of the DFT code's r²SCAN+rVV10, and partly on a structure that a learned potential relaxed, and DFT didn't."]}, "run_times": {"this_property": ["The learned potential PET-OMat, relaxations of a supercell with a vacancy (95 atoms, 1 defect position): 59 s on 16 vCPUs (AMD EPYC).", "r²SCAN+rVV10 relaxation in a fixed cell, 10 runs (6 k-points): from 84 s (96 atoms, 13 steps) to 3.7 min (95 atoms, 28 steps) on 16 vCPUs (AMD EPYC), summing to 22 min.", "r²SCAN+rVV10 single point, 20 runs (95 atoms): from 39 s (6 k-points, spin-polarised) to 59 s (16 k-points) on 16 vCPUs (AMD EPYC), summing to 15 min.", "r²SCAN+rVV10 single point, 2 runs (16 atoms): 8 s (36 k-points) and 13 s (96 k-points) on 4 vCPUs (AMD EPYC).", "Together these used 10 vCPU-hours.", "Its runs, timed or not, include those on the perfect crystal, but not any shared ones behind its element's energy."]}}